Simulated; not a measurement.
{"formula": "LiBaPO4", "space_group": "P31c", "property": "electronic permittivity and Born charges", "method": {"name": "HSE06 perturbation theory, with the ions held, on the structure from r²SCAN", "program": "dft", "known_error": "In our tests of HSE06 on 19 crystals without moments, the electronic permittivity was typically 2% from the measured one, and at worst 35% too low."}, "notes": ["The indices and the reflectance, at normal incidence, hold well below the gap and above the vibrations, and the polarisability is by Clausius and Mossotti's relation. A single permittivity is a mean over directions, and the single index and the reflectance follow from the mean electronic permittivity. The principal indices are listed lowest first, and the birefringence is their spread.", "Tensors have x along a and y in the plane of a and b, and a Born tensor is that of the atom at its site's listed position, with a row for each direction of the field. An element's sites are numbered in the structure's order.", "The structure's stability wasn't tested in HSE06.", "The remaining notes are on the crystal's structure and ground state.", "The gap in r²SCAN is typically 20 to 30% too narrow, by our tests."], "values": {"electronic_permittivity": 2.62, "refractive_index": 1.62, "principal_refractive_indices": [1.613, 1.613, 1.632], "birefringence": 0.018, "reflectance_below_the_gap": 0.056, "electronic_polarisability_Å3_per_formula_unit": 8.26, "electronic_permittivity_tensor": [[2.6, 0, 0], [0, 2.6, 0], [0, 0, 2.66]], "born_charges_e": [{"site": "Li", "mean": 1.06, "tensor": [[1.07, 0.06, 0], [-0.06, 1.07, 0], [0, 0, 1.04]]}, {"site": "Ba", "mean": 2.66, "tensor": [[2.49, -0.02, 0], [0.02, 2.49, 0], [0, 0, 2.99]]}, {"site": "P", "mean": 3.24, "tensor": [[3.35, -0.21, 0], [0.21, 3.35, 0], [0, 0, 3.03]]}, {"site": "O1", "mean": -1.76, "tensor": [[-1.45, 0.01, 0], [-0.01, -1.45, 0], [0, 0, -2.38]]}, {"site": "O2", "mean": -1.73, "tensor": [[-1.46, -0.28, 0.2], [-0.38, -2.17, 0.35], [0.22, 0.33, -1.56]]}]}, "structure": {"cell": {"a": 5.116, "c": 8.692}, "sites": [["Li", "2b", "1/3", "2/3", 0], ["Ba", "2a", 0, 0, 0.1923], ["P", "2b", "1/3", "2/3", 0.3956], ["O", "2b", "1/3", "2/3", 0.2175], ["O", "6c", 0.0519, 0.3757, 0.4505]], "relaxed_in": "r²SCAN", "starting_structure": "a calculated one from the Open Quantum Materials Database"}, "ground_state": {"method": "r²SCAN", "program": "dft", "energy_above_hull_meV_per_atom": 7, "magnetic_order": "none"}, "notes_on_the_results": {"notes": ["The remaining notes are on the crystal's structure and ground state.", "The crystal's relaxation began in space group Cc with 14 atoms in the primitive cell, and ended within 0.03 Å of the higher symmetry of space group P31c."]}, "run_times": {"this_property": ["HSE06 single point (14 atoms, 18 k-points): 13 s on 16 vCPUs (AMD EPYC).", "HSE06 DFPT permittivity and Born charges with their ground state (14 atoms, 18 k-points, further k-points of its own for the field's response): 51 s on 16 vCPUs (AMD EPYC).", "Together these used 17 vCPU-minutes."]}}